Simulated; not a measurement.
{"formula": "TlAlF4", "space_group": "I4/mcm", "property": "effective masses", "method": {"name": "r²SCAN without spin–orbit coupling or phonons, as the bare bands' conductivity masses, averaged over each edge's carriers at 300 K", "program": "The DFT code and BoltzTraP2 26.3.1", "known_error": "Without spin–orbit coupling, masses in compounds of Tl, Pb, Bi, Po or At can be far off, and in our tests on two lead chalcogenides were about four times the measured ones or more."}, "notes": ["A carrier's mass is the harmonic mean over directions.", "The distance to the next band is the least at one k-point, among the states within 0.1 eV of the edge.", "Spin–orbit coupling on its heavy atoms can change the masses markedly.", "Coordinates of k are in the reciprocal axes of the conventional cell.", "The remaining notes are on the crystal's structure and ground state.", "Without spin–orbit coupling, the gap in r²SCAN of a halide of Tl or Pb is typically about 10% too narrow.", "With spin–orbit coupling a gap in r²SCAN is usually too narrow, so it needn't be nearer the real one than the gap without."], "values": {"electron_mass_mₑ": 0.56, "electron_masses_by_direction_mₑ": {"in the ab plane": 0.4, "along c": 2.6}, "electron_density_of_states_mass_mₑ": 1.3, "effective_density_of_conduction_states_at_300_K_per_cm3": 3.7e+19, "conduction_bottom_at": "zone-boundary point k = (0.5, 0.5, 0)", "distance_to_the_next_conduction_band_eV": 0.0, "hole_mass_mₑ": 1.6, "hole_masses_by_direction_mₑ": {"in the ab plane": 1.1, "along c": 12}, "hole_density_of_states_mass_mₑ": 4.0, "effective_density_of_valence_states_at_300_K_per_cm3": 2e+20, "valence_top_at": "zone-boundary point k = (0.5, 0.5, 0)", "distance_to_the_next_valence_band_eV": 0.0}, "structure": {"cell": {"a": 5.094, "c": 12.707}, "sites": [["Tl", "4b", 0, 0.5, 0.25], ["Al", "4c", 0, 0, 0], ["F", "8f", 0, 0, 0.1394], ["F", "8h", 0.2052, 0.7052, 0]], "relaxed_in": "r²SCAN", "starting_structure": "a calculated one from the Materials Project"}, "ground_state": {"method": "r²SCAN", "program": "dft", "energy_above_hull_meV_per_atom": 0, "magnetic_order": "none"}, "run_times": {"this_property": ["r²SCAN single point with band energies (12 atoms, 75 k-points, bands at 46 k-points): 7 s on 4 vCPUs (AMD EPYC).", "r²SCAN single point with band energies, 5 runs (12 atoms, 75 k-points): from 8 s (bands at 192 k-points) to 12 s (bands at 320 k-points) on 16 vCPUs (AMD EPYC), summing to 47 s.", "BoltzTraP2, band interpolation and Boltzmann transport (12 atoms, 4 bands, 727 irreducible k-points): 28 s on 4 vCPUs (AMD EPYC).", "Together these used 15 vCPU-minutes."]}}